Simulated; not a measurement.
{"formula": "Ti2VAl", "space_group": "P4/mmm", "property": "relaxed structure and formation energy", "method": {"name": "r²SCAN", "program": "dft", "known_error": "On magnetic metals in our tests, it missed measured formation enthalpies by 0.08 eV per atom and volumes by 2% on average. Its competing phases and elements may have used any of our builds. Put on one zero, their energies agreed within 0.13 meV per atom in nine of ten, but about one magnetic run in fifty ended in another state."}, "notes": ["A learned potential took the relaxation's first steps, and DFT finished it. No distortion of lower symmetry was looked for, except any that an order of spins or orbitals brings, so the crystal may be unstable against one.", "The hull is built from a list of measured and predicted phases of these elements, in the same method. Most of those were relaxed by a learned potential and then loosely by DFT, which in a few left the potential's cell as it was.", "In our tests the cohesive energies of 22 transition metals missed by 0.4 eV per atom on average, and a compound carries its elements' errors in proportion.", "The states at the Fermi level are averaged over about 0.1 eV.", "The formation energy is relative to ω-Ti (lower in r²SCAN than its usual form), bcc V and fcc Al.", "A non-collinear magnetic order, of which none was calculated, may be lower.", "r²SCAN can give a metal moments that are too large, or that the real one lacks, and can choose the wrong order."], "structure": {"cell": {"a": 3.2, "c": 6.218}, "sites": [["Ti", "2g", 0, 0, 0.2415], ["V", "1c", 0.5, 0.5, 0], ["Al", "1d", 0.5, 0.5, 0.5]], "relaxed_in": "r²SCAN", "before_relaxation": {"source": "a calculated one from the Alexandria database", "space_group": "P4/mmm", "cell": {"a": 3.196, "c": 6.184}, "sites": [["Ti", "2g", 0, 0, 0.231], ["V", "1c", 0.5, 0.5, 0], ["Al", "1d", 0.5, 0.5, 0.5]]}}, "values": {"formation_energy_eV_per_atom": -0.258, "energy_above_hull_meV_per_atom": 31, "cohesive_energy_eV_per_atom": 4.67, "band_gap_eV": 0.0, "states_at_fermi_level_per_eV_per_atom": 0.99, "unenhanced_sommerfeld_coefficient_mJ_per_K2_per_mol_of_atoms": 2.33, "density_g_per_cm3": 4.53, "volume_Å3_per_atom": 15.92, "magnetic_order": "antiferromagnetic", "kind_of_order_is_decided_in_this_method": true, "net_moment_μB_per_formula_unit": 0.0, "dimensions_of_bonding": 3, "is_polar": false, "nearest_neighbours_Å": {"Ti–V": 2.72, "Ti–Al": 2.78}, "neighbours": {"Ti": "4 V at 2.72 Å, 4 Al at 2.78 Å and 6 Ti (1 at 3.00, 4 at 3.20 and 1 at 3.22 Å)", "V": "8 Ti at 2.72 Å, 2 Al at 3.11 Å and 4 V at 3.20 Å", "Al": "8 Ti at 2.78 Å, 2 V at 3.11 Å and 4 Al at 3.20 Å"}, "lowest_mixture_of_other_formulas": [{"formula": "Ti3Al", "space_group": "P6_3/mmc", "share_of_atoms": 0.667, "formation_energy_eV_per_atom": -0.296, "structure_is_from": "the Materials Project"}, {"formula": "V3Al", "space_group": "Fm-3m", "share_of_atoms": 0.333, "formation_energy_eV_per_atom": -0.278, "structure_is_from": "our own calculations"}], "energy_above_that_mixture_meV_per_atom": 31}, "notes_on_the_results": {"notes": ["Another structure of this formula, one built by analogy with a form of Ti₂NbAl, in space group Cmcm, lies 28 meV per atom below the crystal. That structure has a formation energy of −0.287 eV per atom and 16.0 Å³ per atom, and is listed with 8 atoms in its primitive cell. On its own mesh of k-points, that structure's gap is zero in r²SCAN."]}, "run_times": {"relaxation_and_ground_state": ["The learned potential PET-OMat, first guess at the structure, which DFT may not use (4 atoms): 10 s on 4 vCPUs (AMD EPYC).", "r²SCAN single point, 9 runs: from 6 s (4 atoms, 486 k-points, light settings) to 30 s (8 atoms, 256 k-points, spin-polarised, light settings) on 4 vCPUs (Intel Xeon), summing to 2.2 min.", "r²SCAN single point, 3 runs (8 atoms, 1,728 k-points, spin-polarised): 26 to 31 s each on 16 vCPUs (Intel Xeon), summing to 85 s.", "r²SCAN relaxation (4 atoms, 576 k-points, spin-polarised, 6 steps): 22 s on 4 vCPUs (Intel Xeon).", "r²SCAN relaxation, 5 runs (spin-polarised): from 15 s (8 atoms, 294 k-points, 5 steps) to 31 s (4 atoms, 3,150 k-points, 4 steps) on 16 vCPUs (Intel Xeon), summing to 1.8 min.", "r²SCAN single point with band energies (8 atoms, 1,728 k-points, bands at 172 k-points, spin-polarised): 27 s on 16 vCPUs (Intel Xeon).", "Together these used 69 vCPU-minutes."]}}